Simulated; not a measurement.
{"material": "monolayer ZrS₂ on RuO₂(110)", "family": "contacts to monolayer semiconductors", "design": {"channel": "ZrS2", "contact": "RuO2", "face": null}, "system": "monolayer ZrS₂ on RuO₂(110)", "channel": "ZrS₂", "contact": "RuO₂", "contact_structure": "rutile", "contact_face": "(110)", "method": "One unstrained sheet on a slab of the contact, relaxed in r²SCAN+rVV10 by our DFT code, with 0.1 eV of Gaussian smearing, from a structure that the learned potential PET-MAD had chosen and relaxed. The free sheet's HSE06 band edges, with spin–orbit shifts from r²SCAN in VASP, are placed by the electrostatic potential at the sheet's innermost atoms. The values are the cells' weighted mean.", "check_against_measurements": {"summary": "Against published spectra of 18 monolayers on clean conductors (such as those of Bruix et al.), hole barriers were 0.20 eV off (root mean square, and 0.64 at worst), and the change from one channel to another 0.13 eV off, while three monolayer transistors' electron barriers (Xing et al. and Liu et al.) were 0.16 to 0.63 eV under the calculated ones. The change from one contact to another is much less sure: in those spectra it was 0.23 eV off, no better than predicting no change (0.20), and in devices, mostly of thicker flakes that were calculated as one sheet, it was 0.34 eV off against 0.42, a gain that rests on one laboratory's series, with only 5 of 14 large calculated changes measured at half their size or more. One more measured contact gave no result, as its relaxation didn't settle. A later comparison, with one spectrum each of MoSSe, WSSe, PtTe₂, phosphorene, arsenene and PbI₂ (such as that of Sakano et al.), was worse: their hole barriers were 0.38 eV off (0.73 for phosphorene), and a change of channel 0.41 eV, against 0.73 for predicting none. Beyond those, only the dichalcogenides of Mo and W, PtSe₂, InSe and GaSe were compared. The other properties, the metallic compounds and most of the other contacts weren't.", "properties": {"electron barrier": {"bar": "missed, with an error of 0.23 eV in a change of contact in spectra, against 0.20 for predicting no change, though it met the bar in devices and, over all the spectra, for a change of channel", "least_change_taken_as_resolved": "0.45 eV"}, "hole barrier": {"bar": "missed, with an error of 0.23 eV in a change of contact in spectra, against 0.20 for predicting no change, though it met the bar in devices and, over all the spectra, for a change of channel", "least_change_taken_as_resolved": "0.45 eV"}}, "failed": {"a barrier's change between two contacts, against spectra": "an error in a change of 0.23 eV, against a bar of 0.40 and 0.20 for predicting no change, though it beat that against devices"}}, "limits": "This is an ideal, clean and static contact to an undoped sheet, unlike a metal that is evaporated straight onto one. The free sheet's edges are moved rigidly, which leaves out the contact's screening of the gap and the mixing of their states. Barriers read from transistors can be far lower. Only pure Fe, Co and Ni have spin, and no charge density wave is looked for, though a contact's free top layer can relax into one. The sheet can shift one thin slab's work function by up to about 0.3 eV.", "definitions": "The electron barrier is the sheet's conduction edge less the Fermi level, and the hole barrier the Fermi level less its valence edge. The spacing is between the two facing planes of atoms. The work of separation parts the two without letting either relax.", "free_sheet": {"structure": "1T", "lattice_A": [3.678, 3.678], "ionisation_energy_eV": 7.059, "electron_affinity_eV": 5.073}, "values": {"electron_barrier_eV": 0.541, "hole_barrier_eV": 1.445, "work_function_of_slab_underside_eV": 5.525, "vacuum_level_change_on_adding_sheet_eV": 0.079, "rigid_work_of_separation_J_per_m2": 0.329, "spacing_between_outer_planes_A": 2.411}, "cells": [{"contact_thickness": "9 planes", "contact_strains": [0.0259, 0.0192], "area_A2": 82.01, "weight": 0.5, "values": {"electron_barrier_eV": 0.544, "hole_barrier_eV": 1.442, "work_function_of_slab_underside_eV": 5.517, "vacuum_level_change_on_adding_sheet_eV": 0.09, "rigid_work_of_separation_J_per_m2": 0.328, "spacing_between_outer_planes_A": 2.41}, "largest_force_eV_per_A": 0.014, "structure_from_learned_potential": {"cell_A": [[-0.0, 6.371, 0.0], [-12.873, -3.185, 0.0], [0.0, 0.0, 27.796]], "symbols": ["Zr", "S", "S", "Zr", "S", "S", "Zr", "S", "S", "Zr", "S", "S", "Zr", "S", "S", "Zr", "S", "S", "Zr", "S", "S", "O", "O", "O", "O", "O", "O", "O", "O", "O", "O", "O", "O", "Ru", "Ru", "Ru", "Ru", "Ru", "Ru", "Ru", "Ru", "O", "O", "O", "O", "O", "O", "O", "O", "O", "O", "O", "O", "O", "O", "O", "O", "Ru", "Ru", "Ru", "Ru", "Ru", "Ru", "Ru", "Ru", "O", "O", "O", "O", "O", "O", "O", "O", "O", "O", "O", "O", "O", "O", "O", "O", "Ru", "Ru", "Ru", "Ru", "Ru", "Ru", "Ru", "Ru", "O", "O", "O", "O"], "positions_A": [[-23.449, 3.757, 19.374], [-23.452, 5.891, 20.796], [-21.615, 4.828, 17.894], [-19.767, 3.761, 19.337], [-19.765, 5.879, 20.788], [-17.916, 4.824, 17.912], [-21.61, 6.943, 19.372], [-21.601, 9.077, 20.793], [-19.783, 8.001, 17.958], [-16.093, 3.76, 19.36], [-16.093, 5.891, 20.784], [-14.263, 4.823, 17.915], [-17.936, 6.943, 19.347], [-17.93, 9.07, 20.78], [-16.089, 8.011, 17.87], [-12.418, 3.76, 19.346], [-12.418, 5.88, 20.793], [-10.569, 4.827, 17.897], [-14.249, 6.942, 19.349], [-14.256, 9.07, 20.784], [-12.399, 8.003, 17.962], [-0.001, 0.006, 15.468], [-6.434, 0.006, 15.468], [0.01, 3.177, 15.473], [-6.443, 3.176, 15.472], [-2.011, 4.773, 14.412], [-8.45, -1.595, 14.419], [-2.013, 1.59, 14.421], [-8.449, 1.589, 14.408], [-10.864, 1.589, 14.419], [-4.43, 4.773, 14.413], [-10.865, -1.598, 14.409], [-4.427, 1.588, 14.421], [-0.002, 4.774, 14.423], [-6.44, -1.597, 14.422], [-0.002, 1.59, 14.427], [-6.441, 1.59, 14.427], [-3.22, -0.006, 14.291], [-9.658, -0.004, 14.287], [-3.221, 3.182, 14.29], [-9.657, 3.181, 14.287], [0.0, 0.0, 13.144], [-6.437, 0.0, 13.144], [0.0, 3.185, 13.144], [-6.437, 3.185, 13.144], [-9.655, 3.185, 12.42], [-3.218, 0.0, 12.42], [-9.655, 0.0, 12.42], [-3.218, 3.185, 12.42], [-11.621, 1.593, 11.216], [-5.184, 4.778, 11.216], [-11.621, -1.593, 11.216], [-5.184, 1.593, 11.216], [-7.689, 1.593, 11.216], [-1.252, 4.778, 11.216], [-7.689, -1.593, 11.216], [-1.252, 1.593, 11.216], [-9.655, 1.593, 11.215], [-3.218, 4.778, 11.215], [-9.655, -1.593, 11.215], [-3.218, 1.593, 11.215], [0.0, 0.0, 11.215], [-6.437, 0.0, 11.215], [0.0, 3.185, 11.215], [-6.437, 3.185, 11.215], [-9.655, 3.185, 9.981], [-3.218, 0.0, 9.981], [-9.655, 0.0, 9.981], [-3.218, 3.185, 9.981], [-6.437, 3.185, 9.315], [0.0, 0.0, 9.315], [-6.437, 0.0, 9.315], [0.0, 3.185, 9.315], [-8.403, 1.593, 8.003], [-1.966, 4.778, 8.003], [-8.403, -1.593, 8.003], [-1.966, 1.593, 8.003], [-4.471, 1.593, 8.003], [-10.908, 1.593, 8.003], [-4.471, 4.778, 8.003], [-10.908, -1.593, 8.003], [-6.437, 1.593, 8.076], [0.0, 4.778, 8.076], [-6.437, -1.593, 8.076], [0.0, 1.593, 8.076], [-9.655, 3.185, 8.076], [-3.218, 0.0, 8.076], [-9.655, 0.0, 8.076], [-3.218, 3.185, 8.076], [-6.437, 3.185, 7.0], [0.0, 0.0, 7.0], [-6.437, 0.0, 7.0], [0.0, 3.185, 7.0]]}, "structure_after_dft": {"cell_A": [[-0.0, 6.371, 0.0], [-12.873, -3.185, 0.0], [0.0, 0.0, 27.796]], "symbols": ["Zr", "S", "S", "Zr", "S", "S", "Zr", "S", "S", "Zr", "S", "S", "Zr", "S", "S", "Zr", "S", "S", "Zr", "S", "S", "O", "O", "O", "O", "O", "O", "O", "O", "O", "O", "O", "O", "Ru", "Ru", "Ru", "Ru", "Ru", "Ru", "Ru", "Ru", "O", "O", "O", "O", "O", "O", "O", "O", "O", "O", "O", "O", "O", "O", "O", "O", "Ru", "Ru", "Ru", "Ru", "Ru", "Ru", "Ru", "Ru", "O", "O", "O", "O", "O", "O", "O", "O", "O", "O", "O", "O", "O", "O", "O", "O", "Ru", "Ru", "Ru", "Ru", "Ru", "Ru", "Ru", "Ru", "O", "O", "O", "O"], "positions_A": [[-23.447, 3.757, 19.336], [-23.451, 5.886, 20.761], [-21.619, 4.82, 17.853], [-19.765, 3.755, 19.29], [-19.765, 5.863, 20.753], [-17.917, 4.818, 17.873], [-21.607, 6.942, 19.336], [-21.602, 9.071, 20.761], [-19.784, 7.989, 17.916], [-16.09, 3.761, 19.316], [-16.09, 5.885, 20.751], [-14.264, 4.818, 17.873], [-17.935, 6.941, 19.309], [-17.926, 9.062, 20.745], [-16.09, 8.001, 17.828], [-12.415, 3.755, 19.29], [-12.416, 5.863, 20.753], [-10.562, 4.82, 17.853], [-14.246, 6.941, 19.309], [-14.255, 9.062, 20.745], [-12.396, 7.99, 17.916], [-0.0, 0.008, 15.464], [-6.433, 0.008, 15.464], [0.003, 3.18, 15.463], [-6.436, 3.18, 15.462], [-1.999, 4.778, 14.374], [-8.435, -1.592, 14.384], [-2.0, 1.593, 14.386], [-8.437, 1.593, 14.377], [-10.876, 1.594, 14.384], [-4.44, 4.778, 14.374], [-10.874, -1.592, 14.377], [-4.438, 1.593, 14.386], [-0.004, 4.779, 14.412], [-6.435, -1.592, 14.412], [0.001, 1.594, 14.423], [-6.44, 1.594, 14.423], [-3.219, -0.001, 14.273], [-9.656, 0.0, 14.272], [-3.219, 3.187, 14.272], [-9.656, 3.186, 14.272], [0.0, 0.0, 13.134], [-6.437, 0.0, 13.134], [0.0, 3.185, 13.134], [-6.437, 3.185, 13.134], [-9.655, 3.185, 12.413], [-3.218, 0.0, 12.413], [-9.655, 0.0, 12.413], [-3.218, 3.185, 12.413], [-11.621, 1.593, 11.221], [-5.184, 4.778, 11.221], [-11.621, -1.593, 11.221], [-5.184, 1.593, 11.221], [-7.689, 1.593, 11.221], [-1.252, 4.778, 11.221], [-7.689, -1.593, 11.221], [-1.252, 1.593, 11.221], [-9.655, 1.593, 11.221], [-3.218, 4.778, 11.221], [-9.655, -1.593, 11.221], [-3.218, 1.593, 11.221], [0.0, 0.0, 11.221], [-6.437, 0.0, 11.221], [0.0, 3.185, 11.221], [-6.437, 3.185, 11.221], [-9.655, 3.185, 9.993], [-3.218, 0.0, 9.993], [-9.655, 0.0, 9.993], [-3.218, 3.185, 9.993], [-6.437, 3.185, 9.344], [0.0, 0.0, 9.344], [-6.437, 0.0, 9.344], [0.0, 3.185, 9.344], [-8.403, 1.593, 8.039], [-1.966, 4.778, 8.039], [-8.403, -1.593, 8.039], [-1.966, 1.593, 8.039], [-4.471, 1.593, 8.039], [-10.908, 1.593, 8.039], [-4.471, 4.778, 8.039], [-10.908, -1.593, 8.039], [-6.437, 1.593, 8.1], [0.0, 4.778, 8.1], [-6.437, -1.593, 8.1], [0.0, 1.593, 8.1], [-9.655, 3.185, 8.1], [-3.218, 0.0, 8.1], [-9.655, 0.0, 8.1], [-3.218, 3.185, 8.1], [-6.437, 3.185, 7.037], [0.0, 0.0, 7.037], [-6.437, 0.0, 7.037], [0.0, 3.185, 7.037]]}}, {"contact_thickness": "12 planes", "contact_strains": [0.0259, 0.0192], "area_A2": 82.01, "weight": 0.5, "values": {"electron_barrier_eV": 0.538, "hole_barrier_eV": 1.448, "work_function_of_slab_underside_eV": 5.533, "vacuum_level_change_on_adding_sheet_eV": 0.069, "rigid_work_of_separation_J_per_m2": 0.33, "spacing_between_outer_planes_A": 2.411}, "largest_force_eV_per_A": 0.013, "structure_from_learned_potential": {"cell_A": [[-0.0, 6.371, 0.0], [-12.873, -3.185, 0.0], [0.0, 0.0, 30.93]], "symbols": ["Zr", "S", "S", "Zr", "S", "S", "Zr", "S", "S", "Zr", "S", "S", "Zr", "S", "S", "Zr", "S", "S", "Zr", "S", "S", "O", "O", "O", "O", "O", "O", "O", "O", "O", "O", "O", "O", "Ru", "Ru", "Ru", "Ru", "Ru", "Ru", "Ru", "Ru", "O", "O", "O", "O", "O", "O", "O", "O", "O", "O", "O", "O", "O", "O", "O", "O", "Ru", "Ru", "Ru", "Ru", "Ru", "Ru", "Ru", "Ru", "O", "O", "O", "O", "O", "O", "O", "O", "O", "O", "O", "O", "O", "O", "O", "O", "Ru", "Ru", "Ru", "Ru", "Ru", "Ru", "Ru", "Ru", "O", "O", "O", "O", "O", "O", "O", "O", "O", "O", "O", "O", "O", "O", "O", "O", "Ru", "Ru", "Ru", "Ru", "Ru", "Ru", "Ru", "Ru", "O", "O", "O", "O"], "positions_A": [[-23.447, 3.759, 22.509], [-23.451, 5.894, 23.93], [-21.612, 4.83, 21.029], [-19.765, 3.763, 22.472], [-19.762, 5.88, 23.923], [-17.914, 4.826, 21.046], [-21.607, 6.945, 22.508], [-21.599, 9.079, 23.928], [-19.781, 8.003, 21.093], [-16.09, 3.762, 22.493], [-16.09, 5.893, 23.917], [-14.261, 4.825, 21.047], [-17.934, 6.944, 22.481], [-17.927, 9.072, 23.914], [-16.087, 8.013, 21.003], [-12.416, 3.763, 22.477], [-12.416, 5.882, 23.926], [-10.565, 4.83, 21.031], [-14.247, 6.944, 22.482], [-14.254, 9.072, 23.916], [-12.396, 8.004, 21.095], [-0.001, 0.006, 18.601], [-6.435, 0.007, 18.601], [0.01, 3.177, 18.606], [-6.442, 3.177, 18.606], [-2.011, 4.774, 17.547], [-8.45, -1.595, 17.554], [-2.013, 1.59, 17.555], [-8.449, 1.59, 17.543], [-10.864, 1.59, 17.554], [-4.43, 4.773, 17.548], [-10.866, -1.597, 17.543], [-4.428, 1.589, 17.556], [-0.002, 4.774, 17.557], [-6.441, -1.597, 17.556], [-0.002, 1.59, 17.561], [-6.442, 1.59, 17.561], [-3.221, -0.005, 17.426], [-9.658, -0.003, 17.421], [-3.221, 3.182, 17.424], [-9.657, 3.182, 17.421], [0.0, 0.0, 16.276], [-6.437, 0.0, 16.276], [0.0, 3.185, 16.276], [-6.437, 3.185, 16.276], [-9.655, 3.185, 15.557], [-3.218, 0.0, 15.557], [-9.655, 0.0, 15.557], [-3.218, 3.185, 15.557], [-11.621, 1.593, 14.348], [-5.184, 4.778, 14.348], [-11.621, -1.593, 14.348], [-5.184, 1.593, 14.348], [-7.689, 1.593, 14.348], [-1.252, 4.778, 14.348], [-7.689, -1.593, 14.348], [-1.252, 1.593, 14.348], [-9.655, 1.593, 14.355], [-3.218, 4.778, 14.355], [-9.655, -1.593, 14.355], [-3.218, 1.593, 14.355], [0.0, 0.0, 14.355], [-6.437, 0.0, 14.355], [0.0, 3.185, 14.355], [-6.437, 3.185, 14.355], [-9.655, 3.185, 13.151], [-3.218, 0.0, 13.151], [-9.655, 0.0, 13.151], [-3.218, 3.185, 13.151], [-6.437, 3.185, 12.417], [0.0, 0.0, 12.417], [-6.437, 0.0, 12.417], [0.0, 3.185, 12.417], [-8.403, 1.593, 11.219], [-1.966, 4.778, 11.219], [-8.403, -1.593, 11.219], [-1.966, 1.593, 11.219], [-4.471, 1.593, 11.219], [-10.908, 1.593, 11.219], [-4.471, 4.778, 11.219], [-10.908, -1.593, 11.219], [-6.437, 1.593, 11.21], [0.0, 4.778, 11.21], [-6.437, -1.593, 11.21], [0.0, 1.593, 11.21], [-9.655, 3.185, 11.21], [-3.218, 0.0, 11.21], [-9.655, 0.0, 11.21], [-3.218, 3.185, 11.21], [-6.437, 3.185, 9.982], [0.0, 0.0, 9.982], [-6.437, 0.0, 9.982], [0.0, 3.185, 9.982], [-3.218, 3.185, 9.314], [-9.655, 3.185, 9.314], [-3.218, 0.0, 9.314], [-9.655, 0.0, 9.314], [-5.184, 1.593, 8.004], [-11.621, 1.593, 8.004], [-5.184, 4.778, 8.004], [-11.621, -1.593, 8.004], [-1.252, 1.593, 8.004], [-7.689, 1.593, 8.004], [-1.252, 4.778, 8.004], [-7.689, -1.593, 8.004], [-3.218, 1.593, 8.077], [-9.655, 1.593, 8.077], [-3.218, 4.778, 8.077], [-9.655, -1.593, 8.077], [-6.437, 3.185, 8.077], [0.0, 0.0, 8.077], [-6.437, 0.0, 8.077], [0.0, 3.185, 8.077], [-3.218, 3.185, 7.0], [-9.655, 3.185, 7.0], [-3.218, 0.0, 7.0], [-9.655, 0.0, 7.0]]}, "structure_after_dft": {"cell_A": [[-0.0, 6.371, 0.0], [-12.873, -3.185, 0.0], [0.0, 0.0, 30.93]], "symbols": ["Zr", "S", "S", "Zr", "S", "S", "Zr", "S", "S", "Zr", "S", "S", "Zr", "S", "S", "Zr", "S", "S", "Zr", "S", "S", "O", "O", "O", "O", "O", "O", "O", "O", "O", "O", "O", "O", "Ru", "Ru", "Ru", "Ru", "Ru", "Ru", "Ru", "Ru", "O", "O", "O", "O", "O", "O", "O", "O", "O", "O", "O", "O", "O", "O", "O", "O", "Ru", "Ru", "Ru", "Ru", "Ru", "Ru", "Ru", "Ru", "O", "O", "O", "O", "O", "O", "O", "O", "O", "O", "O", "O", "O", "O", "O", "O", "Ru", "Ru", "Ru", "Ru", "Ru", "Ru", "Ru", "Ru", "O", "O", "O", "O", "O", "O", "O", "O", "O", "O", "O", "O", "O", "O", "O", "O", "Ru", "Ru", "Ru", "Ru", "Ru", "Ru", "Ru", "Ru", "O", "O", "O", "O"], "positions_A": [[-23.445, 3.759, 22.466], [-23.449, 5.888, 23.891], [-21.616, 4.822, 20.984], [-19.763, 3.757, 22.421], [-19.763, 5.865, 23.884], [-17.915, 4.82, 21.003], [-21.605, 6.944, 22.467], [-21.6, 9.073, 23.892], [-19.782, 7.992, 21.046], [-16.088, 3.763, 22.447], [-16.088, 5.887, 23.881], [-14.261, 4.82, 21.003], [-17.933, 6.943, 22.439], [-17.923, 9.064, 23.875], [-16.088, 8.003, 20.959], [-12.413, 3.757, 22.421], [-12.414, 5.865, 23.884], [-10.56, 4.822, 20.983], [-14.244, 6.943, 22.439], [-14.253, 9.064, 23.875], [-12.394, 7.992, 21.046], [-0.001, 0.008, 18.592], [-6.433, 0.008, 18.593], [0.003, 3.181, 18.591], [-6.436, 3.181, 18.591], [-2.0, 4.778, 17.506], [-8.437, -1.592, 17.516], [-2.001, 1.594, 17.518], [-8.438, 1.593, 17.509], [-10.875, 1.593, 17.515], [-4.438, 4.778, 17.505], [-10.873, -1.593, 17.508], [-4.437, 1.593, 17.517], [-0.004, 4.779, 17.539], [-6.435, -1.592, 17.539], [0.001, 1.594, 17.549], [-6.44, 1.594, 17.549], [-3.219, -0.001, 17.401], [-9.656, 0.0, 17.4], [-3.219, 3.187, 17.4], [-9.656, 3.186, 17.4], [0.0, 0.0, 16.261], [-6.437, 0.0, 16.261], [0.0, 3.185, 16.261], [-6.437, 3.185, 16.261], [-9.655, 3.185, 15.544], [-3.218, 0.0, 15.544], [-9.655, 0.0, 15.544], [-3.218, 3.185, 15.544], [-11.621, 1.593, 14.356], [-5.184, 4.778, 14.356], [-11.621, -1.593, 14.356], [-5.184, 1.593, 14.356], [-7.689, 1.593, 14.356], [-1.252, 4.778, 14.356], [-7.689, -1.593, 14.356], [-1.252, 1.593, 14.356], [-9.655, 1.593, 14.354], [-3.218, 4.778, 14.354], [-9.655, -1.593, 14.354], [-3.218, 1.593, 14.354], [0.0, 0.0, 14.354], [-6.437, 0.0, 14.354], [0.0, 3.185, 14.354], [-6.437, 3.185, 14.354], [-9.655, 3.185, 13.148], [-3.218, 0.0, 13.148], [-9.655, 0.0, 13.148], [-3.218, 3.185, 13.148], [-6.437, 3.185, 12.429], [0.0, 0.0, 12.429], [-6.437, 0.0, 12.429], [0.0, 3.185, 12.429], [-8.403, 1.593, 11.22], [-1.966, 4.778, 11.22], [-8.403, -1.593, 11.22], [-1.966, 1.593, 11.22], [-4.471, 1.593, 11.22], [-10.908, 1.593, 11.22], [-4.471, 4.778, 11.22], [-10.908, -1.593, 11.22], [-6.437, 1.593, 11.221], [0.0, 4.778, 11.221], [-6.437, -1.593, 11.221], [0.0, 1.593, 11.221], [-9.655, 3.185, 11.221], [-3.218, 0.0, 11.221], [-9.655, 0.0, 11.221], [-3.218, 3.185, 11.221], [-6.437, 3.185, 9.995], [0.0, 0.0, 9.995], [-6.437, 0.0, 9.995], [0.0, 3.185, 9.995], [-3.218, 3.185, 9.345], [-9.655, 3.185, 9.345], [-3.218, 0.0, 9.345], [-9.655, 0.0, 9.345], [-5.184, 1.593, 8.039], [-11.621, 1.593, 8.039], [-5.184, 4.778, 8.039], [-11.621, -1.593, 8.039], [-1.252, 1.593, 8.039], [-7.689, 1.593, 8.039], [-1.252, 4.778, 8.039], [-7.689, -1.593, 8.039], [-3.218, 1.593, 8.105], [-9.655, 1.593, 8.105], [-3.218, 4.778, 8.105], [-9.655, -1.593, 8.105], [-6.437, 3.185, 8.105], [0.0, 0.0, 8.105], [-6.437, 0.0, 8.105], [0.0, 3.185, 8.105], [-3.218, 3.185, 7.039], [-9.655, 3.185, 7.039], [-3.218, 0.0, 7.039], [-9.655, 0.0, 7.039]]}}], "run_times": ["starting structure from the learned potential PET-MAD, 2 runs (93 to 117 atoms): 62 to 90 s each on 16 vCPUs (AMD EPYC).", "r²SCAN+rVV10 relaxation in our DFT code (93 atoms): 298 s on 16 vCPUs (AMD EPYC).", "r²SCAN+rVV10 single point in our DFT code, 2 runs (93 to 117 atoms): 112 to 116 s each on 60 vCPUs (AMD EPYC).", "r²SCAN+rVV10 single points on the whole and its two parts in our DFT code (93 atoms): 169 s on 16 vCPUs (AMD EPYC).", "r²SCAN+rVV10 relaxation in our DFT code (117 atoms): 395 s on 60 vCPUs (AMD EPYC).", "r²SCAN+rVV10 single points on the whole and its two parts in our DFT code (117 atoms): 193 s on 60 vCPUs (AMD EPYC)."]}